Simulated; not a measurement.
{"formula": "CsNpGe2Br8", "space_group": "R-3", "property": "relaxed structure and formation energy", "method": {"name": "r²SCAN+rVV10", "program": "dft", "known_error": "On compounds of Pa to Cm in our tests, with or without rVV10, it missed over 50 measured formation enthalpies by 0.07 to 0.08 eV per atom and 147 volumes by 2.2% on average."}, "notes": ["A learned potential took the relaxation's first steps, and DFT finished it. No distortion of lower symmetry was looked for, except any that an order of spins or orbitals brings, so the crystal may be unstable against one.", "The values with spin–orbit coupling rest on a further run, with no atom moved and the spins started along c. All the others leave it out. With Pa to Cm we haven't tested the coupling's effect on the formation energy against measurement, and it can differ much between functionals and between programs.", "The hull is built from a list of measured and predicted phases of these elements, in the same method. Most of those were relaxed by a learned potential and then loosely by DFT, which in a few left the potential's cell as it was.", "In our tests the cohesive energies of Th to Cm missed by up to 1 eV per atom.", "A label such as Br1 counts that element's sites, in the structure's order.", "Our list of phases has no other structure of this formula, so none was compared.", "A partly filled 5f shell has several states in r²SCAN, and a calculation can end in one that is up to 0.1 eV per atom above the lowest, with another gap and another ranking of the magnetic orders.", "The moments on neptunium are the spins alone, without the orbital moment, which opposes the spin and is usually as large or larger. The real moments on neptunium, and their order, may be quite different, or they may vanish.", "Neptunium has no stable isotope, so this crystal is radioactive.", "With spin–orbit coupling a gap in r²SCAN+rVV10 is usually too narrow, so it needn't be nearer the real one than the gap without.", "r²SCAN+rVV10 can choose the wrong magnetic order, or give one to a crystal that really has none."], "caution": "Some of these results are doubtful; see the notes after them.", "values": {"formation_energy_eV_per_atom": -1.233, "energy_above_hull_meV_per_atom": 75, "cohesive_energy_eV_per_atom": 3.37, "band_gap_eV": 1.71, "gap_is_direct": false, "least_direct_gap_eV": 1.73, "density_g_per_cm3": 4.53, "volume_Å3_per_atom": 35.29, "magnetic_order": "ferromagnetic", "kind_of_order_is_decided_in_this_method": false, "net_moment_μB_per_formula_unit": 4.0, "formation_energy_with_spin_orbit_eV_per_atom": -1.211, "band_gap_with_spin_orbit_eV": 1.56, "dimensions_of_bonding": 3, "is_polar": false, "nearest_neighbours_Å": {"Ge–Br": 2.41, "Np–Br": 2.88, "Cs–Br": 3.66}, "neighbours": {"Cs": "12 Br (6 at 3.66 and 6 at 4.29 Å)", "Np": "6 Br at 2.88 Å [NpBr₆ octahedron]", "Ge": "4 Br (1 at 2.41 and 3 at 2.79 Å) [GeBr₄, with angles of 90 and 120°]", "Br1": "1 Ge at 2.41 Å and 3 Cs at 4.29 Å", "Br2": "1 Ge at 2.79 Å, 1 Np at 2.88 Å and 1 Cs at 3.66 Å"}, "lowest_mixture_of_other_formulas": [{"formula": "CsGeBr3", "space_group": "R3m", "share_of_atoms": 0.417, "formation_energy_eV_per_atom": -1.239, "structure_is_from": "the Materials Project"}, {"formula": "NpBr3", "space_group": "P6_3/m", "share_of_atoms": 0.333, "formation_energy_eV_per_atom": -1.952, "structure_is_from": "the Materials Project"}, {"formula": "GeBr2", "space_group": "P2_1/c", "share_of_atoms": 0.25, "formation_energy_eV_per_atom": -0.563, "structure_is_from": "the Materials Project"}], "energy_above_that_mixture_meV_per_atom": 75}, "structure": {"cell": {"a": 7.378, "c": 26.952}, "sites": [["Cs", "3a", 0, 0, 0], ["Np", "3b", 0, 0, 0.5], ["Ge", "6c", 0, 0, 0.226], ["Br", "6c", 0, 0, 0.3155], ["Br", "18f", 0.0153, 0.3859, 0.7745]], "relaxed_in": "r²SCAN+rVV10", "before_relaxation": {"source": "a calculated one from the Alexandria database", "space_group": "R-3", "cell": {"a": 7.565, "c": 28.31}, "sites": [["Cs", "3a", 0, 0, 0], ["Np", "3b", 0, 0, 0.5], ["Ge", "6c", 0, 0, 0.2253], ["Br", "6c", 0, 0, 0.3113], ["Br", "18f", 0.0021, 0.3745, 0.7765]]}}, "notes_on_the_results": {"notes": ["Another state ties with parallel spins, which are shown by convention.", "Through its 6 Br, Np shares corners with 6 Ge. Through its 4 Br, Ge shares corners with 3 Np. That count leaves out Cs.", "The formation energy is relative to bcc Cs, α-Np, diamond Ge and solid Br₂.", "The magnetic order is undecided, since the lowest states are too close to rank with confidence.", "The gap depends on the order: in r²SCAN+rVV10 and on the same k-points, another state, with opposed spins and no net moment, has a gap that is 0.11 eV wider.", "A distortion to a lower symmetry strains the crystal by up to 2.3% and shifts atoms by up to 0.05 Å, which is averaged out in the structure that is given.", "Both edges of the gap belong to the majority spin. The least direct gap within one spin lies at the zone-boundary point k = (0, 0.5, 1). r²SCAN puts the filled 5f levels of neptunium too high and the empty ones too low, so the real gap may be much wider than r²SCAN's, as it was by 1.5 to 2 eV in our tests of three dioxides. Here k is in the reciprocal axes of the conventional cell."]}, "run_times": {"relaxation_and_ground_state": ["The learned potential PET-OMat, first guess at the structure, which DFT may not use (12 atoms): 7 s on 4 vCPUs (AMD EPYC).", "r²SCAN+rVV10 single point, 3 runs (12 atoms, spin-polarised): from 49 s (16 k-points, light settings) to 3.2 min (32 k-points, light settings) on 4 vCPUs, summing to 6.7 min.", "r²SCAN+rVV10 single point, 5 runs (spin-polarised): from 41 s (24 atoms, 16 k-points, light settings) to 18 min (12 atoms, 100 k-points) on 16 vCPUs, summing to 28 min.", "r²SCAN+rVV10 relaxation, 4 runs (spin-polarised): from 1.9 min (12 atoms, 100 k-points, 6 steps) to 14 min (24 atoms, 60 k-points, 2 steps) on 16 vCPUs, summing to 23 min.", "r²SCAN+rVV10 relaxation, 3 runs (24 atoms, spin-polarised): from 3.8 min (18 k-points, 2 steps) to 18 min (18 k-points, 19 steps) on 32 vCPUs, summing to 34 min.", "r²SCAN+rVV10 relaxation, with its SCF unconverged, 3 runs (24 atoms, spin-polarised): from 4.5 min (18 k-points) to 14 min (60 k-points) on 16 vCPUs (Intel Xeon), summing to 24 min.", "r²SCAN+rVV10 single point with band energies, 3 runs (12 atoms, spin-polarised): from 2.4 min (18 k-points, bands at 20 k-points) to 23 min (100 k-points, bands at 115 k-points) on 16 vCPUs, summing to 31 min.", "r²SCAN+rVV10+SOC single point with band energies, 2 runs (12 atoms, 18 k-points): 11 min (bands at 20 k-points) and 86 min (with a search for the band edges over many further k-points) on 16 vCPUs (Intel Xeon).", "Together these used 73 vCPU-hours."]}}